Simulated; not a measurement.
{"formula": "TbCoGa5", "space_group": "P4/mmm", "property": "Bader charges", "method": {"name": "r²SCAN, with Bader's analysis of the density", "program": "our DFT code", "known_error": "In our tests on ten compounds of lanthanides with 4f in the core, our DFT code's charge on the lanthanide was 0.03 to 0.08 e higher than VASP's, and no other element's differed by more."}, "notes": ["Sites are numbered by element in the order of the structure's list, and are given only where an element's atoms differ by 0.05 e or more.", "A Bader charge is not an oxidation state: in a salt it's usually smaller, and in an alloy it also counts how the atoms share the space.", "Our own script averages the atoms' charges, and gives any maximum of the density on a bond between two like atoms of a non-metal or metalloid to those atoms.", "Electrons between the atoms, as in an electride, count as an atom's unless the density has a maximum there.", "The remaining notes are on the crystal's structure and ground state.", "Tb is calculated as trivalent, with its 4f electrons held in the core, so their moment and levels are left out. Its PAW file is pslibrary's, regenerated with an added f projector that was set by agreement with VASP."], "values": {"mean_charges_e": {"Tb": 1.34, "Co": -0.56, "Ga": -0.15}, "charges_of_unlike_sites_e": {"Ga1": -0.51, "Ga2": -0.06}, "mean_basin_volumes_Å3": {"Tb": 16.1, "Co": 13.9, "Ga": 17.7}}, "structure": {"cell": {"a": 4.186, "c": 6.764}, "sites": [["Tb", "1a", 0, 0, 0], ["Co", "1b", 0, 0, 0.5], ["Ga", "1c", 0.5, 0.5, 0], ["Ga", "4i", 0, 0.5, 0.3124]], "relaxed_in": "r²SCAN", "starting_structure": "a calculated one from the Materials Project"}, "ground_state": {"method": "r²SCAN", "program": "our DFT code", "energy_above_hull_meV_per_atom": 0, "magnetic_order_without_4f_moments": "none"}, "run_times": {"this_property": ["Our DFT code, r²SCAN single point with Bader charges (7 atoms, 720 k-points): 29 s on 4 vCPUs (AMD EPYC)."]}}